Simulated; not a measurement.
{"formula": "C12H10N2O", "space_group": "Pc", "property": "refractive index and optical absorption", "method": {"name": "r²SCAN+rVV10 by independent particles, moved to HSE06's gap, without excitons, local fields, phonons or spin–orbit coupling", "program": "dft", "known_error": "In our tests on three crystals of molecules or rare-gas atoms the refractive index was 6 to 9% too high, partly because their relaxed cells are denser than the measured ones."}, "notes": ["Local fields, which are strong in a molecule or a molecular ion, would lower the index most along its bonds, and can halve the birefringence, though they hardly changed a carbonate's.", "The onsets rest on HSE06's gap, which is too narrow in such crystals, and leave out excitons, which lower a real edge and so take back much of that error, or reverse it. In our two tests, that gap lay 0.3 and 0.4 eV above the measured edge of absorption.", "The remaining notes are on the crystal's structure and ground state.", "In a crystal of molecules, the gap in r²SCAN+rVV10 was typically 35 to 45% narrower than by G₀W₀ in our tests."], "values": {"refractive_index_at_long_wavelengths": 1.84, "electronic_permittivity": 3.38, "refractive_index_at_589_nm": 1.9, "refractive_index_at_589_nm_by_polarisation": {"at 10° from c": 1.72, "at 27° from a": 1.98, "along b": 2.01}, "birefringence_at_long_wavelengths": 0.251, "birefringence_at_589_nm": 0.288, "abbe_number": 16, "onset_of_direct_absorption_at_1_per_μm_eV": 3.57, "onset_above_band_gap_eV": 0.01, "onset_of_direct_absorption_at_10_per_μm_eV": 3.74, "direct_absorption_at_589_nm_per_μm": 0, "efficiency_of_an_ideal_solar_cell_0.5_μm_thick_by_direct_absorption_percent": 1.0}, "structure": {"cell": {"a": 5.532, "b": 6.179, "c": 14.046, "beta": 106.81}, "sites": [["C", "2a", 0, 0.012, 0], ["C", "2a", 0.0102, 0.1306, 0.2566], ["C", "2a", 0.0751, 0.3524, 0.9336], ["C", "2a", 0.103, 0.1764, 0.5665], ["C", "2a", 0.1683, 0.1729, 0.9917], ["C", "2a", 0.1969, 0.4551, 0.2122], ["C", "2a", 0.2184, 0.2636, 0.2661], ["C", "2a", 0.6673, 0.1874, 0.8938], ["C", "2a", 0.751, 0.3851, 0.1415], ["C", "2a", 0.7758, 0.1927, 0.1941], ["C", "2a", 0.8191, 0.3601, 0.8833], ["C", "2a", 0.9618, 0.4842, 0.6488], ["H", "2a", 0.0291, -0.0209, 0.2969], ["H", "2a", 0.1988, 0.4841, 0.9271], ["H", "2a", 0.3663, 0.1522, 0.0303], ["H", "2a", 0.3592, 0.4439, 0.7175], ["H", "2a", 0.4008, 0.2179, 0.3159], ["H", "2a", 0.4674, 0.1863, 0.8537], ["H", "2a", 0.5689, 0.4383, 0.0945], ["H", "2a", 0.6128, 0.089, 0.1858], ["H", "2a", 0.7399, 0.4967, 0.8362], ["H", "2a", 0.7434, 0.2482, 0.5588], ["O", "2a", 0.3318, 0.2122, 0.5951], ["N", "2a", 0.7531, 0.0172, 0.9523], ["N", "2a", 0.9246, 0.2965, 0.5907]], "relaxed_in": "r²SCAN+rVV10", "starting_structure": "a measured one from the Crystallography Open Database"}, "ground_state": {"method": "r²SCAN+rVV10", "program": "dft", "energy_above_hull_meV_per_atom": 187, "magnetic_order": "none"}, "notes_on_the_results": {"notes": ["Every transition is moved up by 0.76 eV, which makes the least direct gap 3.56 eV, as in HSE06. That is also its band gap.", "The transition across r²SCAN+rVV10's least direct gap, at Γ, is weak: its Kane energy 2|p|²/m is 0.47 eV, as a mean over polarisations. The first transition at that point whose mean Kane energy is 1 eV or more lies 1.01 eV higher.", "Some polarisation reaches 1 per μm at 3.56 eV, and at 4.46 eV all of them do, a spread of 0.90 eV. The first polarisation lies along b and the last at 46° from c, 90° apart. In between, the strongest absorption falls back to 0.81 per μm, at 4.35 eV.", "Up to 11 eV, the mean ε₂, smoothed by 0.1 eV, has 6 peaks, of which the lowest in energy and the most prominent are 2.0 at 3.9 eV, 5.6 at 5.3 eV, 6.0 at 6.1 eV and 3.1 at 6.6 eV.", "The remaining notes are on the crystal's structure and ground state.", "Its volume ends 8% smaller than in the measured structure from which it began. The calculation leaves out thermal and zero-point expansion."]}, "run_times": {"this_property": ["HSE06 single point with band energies (50 atoms, 24 k-points, bands at 4 k-points): 43 s on 16 vCPUs (AMD EPYC).", "r²SCAN+rVV10 single point with independent-particle optics (50 atoms, 40 k-points, 20-point k-mesh for the optics, 190 bands, k·p interpolation between the k-points): 34 s on 16 vCPUs (AMD EPYC).", "r²SCAN+rVV10 single point with independent-particle optics (50 atoms, 40 k-points, 1 k-point for the optics, 69 empty bands): 26 s on 16 vCPUs (AMD EPYC).", "Together these used 27 vCPU-minutes."]}}